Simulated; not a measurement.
{"formula": "BPO4", "space_group": "I-4", "property": "point defect", "of": {"defect": "N on O's site"}, "method": {"name": "r²SCAN supercell at one k-point, searched from several starting structures in PBEsol, relaxed in VASP, given its energies by single points in our DFT code, corrected for its size, and set against HSE06's band edges", "program": "VASP 6.6.1 for the supercells' structures, with our DFT code for their energies, our DFT code for the band edges and the permittivity, and pydefect 0.10.1 for the correction", "known_error": "Twenty-four acceptors' levels were 0.26 eV from measured ones on average, and mostly too deep; formation energies were 0.5 eV off for Schottky and Frenkel pairs, nearly all in halides, and a like calculation of neutral oxygen vacancies was 0.8 eV off. All those tests but the oxygen vacancies' had VASP's energies for the supercells, and not our DFT code's. The cells weren't relaxed again in our DFT code, which would usually change the energies only slightly. A capture's relaxation and emission peak are more sensitive to that."}, "notes": ["Charges from +1 to −1 were calculated, in a supercell of 78 atoms whose images lie 9.7 Å apart. There, at one mean-value k-point, away from Γ, VASP relaxed eleven defect structures with PBEsol, and then, with r²SCAN, the best at each charge that the defect held. A relaxation stops, often at its first step in the second functional, once it is predicted to gain under 4 meV more in the first or 8 meV in the second, and that gain is counted. One that runs out of steps may have up to 50 meV left. The size correction (after Kumagai and Oba) uses a static permittivity of 4.6 to 5.1 by axis.", "Each charge's spin was chosen at a k-point that splits degenerate levels, and in PBEsol unless another came close there, so a higher one may be the true one. Only the nearest neighbours are listed, so longer bonds may be left out. HSE06 often makes so wide a gap too narrow, by a few tenths of an eV or, in the widest, by over 2 eV, so levels may lie further from one edge or both than is given, and one just inside the true gap may be missed. The edges' error also passes into the formation energies of charged states, and of those with a shallow or localised carrier.", "The remaining notes are on the crystal's structure and ground state.", "The gap in r²SCAN is typically 20 to 30% too narrow, by our tests."], "structure": {"cell": {"a": 4.351, "c": 6.66}, "sites": [["B", "2a", 0, 0, 0], ["P", "2c", 0, 0.5, 0.25], ["O", "8g", 0.1387, 0.2414, 0.1231]], "relaxed_in": "r²SCAN", "starting_structure": "a measured one from the Crystallography Open Database"}, "values": {"host_band_gap_eV": 9.52, "stable_charges": [1, 0, -1], "transition_levels": [{"charges": "+1/0", "above_valence_band_eV": 1.66, "below_conduction_band_eV": 7.85}, {"charges": "0/-1", "above_valence_band_eV": 3.92, "below_conduction_band_eV": 5.6}], "formation_energy_with_fermi_level_at_valence_band_top_eV": {"+1": null, "0": 2.73, "-1": 6.65}, "formation_energy_with_fermi_level_in_mid_gap_eV": 1.89, "growth_for_these_energies": {"favours_the_defect": "most", "chemical_potentials_from_elements_at_0_K_eV": {"N": -1.03, "O": -3.29}, "in_equilibrium_with": ["N₂ gas at 1000 K and 1 bar", "elemental P", "solid BN from the Materials Project"]}, "unpaired_electrons": {"+1": null, "0": 1, "-1": 0}, "capture_of_a_carrier": {"charge_before": 0, "captures": "electron", "zero_phonon_line_eV": 5.59, "relaxation_energy_eV": null, "mean_phonon_energy_meV": null, "huang_rhys_factor": null, "classical_barrier_to_nonradiative_capture_eV": null, "emission_peak_if_radiative_eV": null, "emission_width_at_300_K_eV": null}}, "ground_state": {"method": "r²SCAN", "program": "our DFT code", "energy_above_hull_meV_per_atom": 0, "magnetic_order": "none"}, "notes_on_the_results": {"notes": ["Aligned by the mean electrostatic potential, HSE06's valence-band top lies 0.91 eV below r²SCAN's, and its conduction-band bottom 0.36 eV above r²SCAN's, whose gap is 8.25 eV with the supercell's settings. Unless it is said below, a deep level stays put while those edges move, so its depth changes by that edge's shift.", "The formation energies and levels are from single points in our DFT code with r²SCAN, at the same k-point, on the structures that VASP relaxed: the perfect cell's and the defect's at charges of +1, 0 and −1. The elements' energies are our DFT code's too, as the chemical potentials are. The structures, the spins, the orbitals that decide which states count and the relaxation that follows a capture are VASP's. So are r²SCAN's own gap and band edges above, and the energy by which the perfect crystal traps a carrier, which therefore compares only roughly with the energies here.", "At a charge of −1, it has 1 B at 1.43 Å and 1 P at 1.52 Å, where O had 1 B at 1.46 Å and 1 P at 1.53 Å. At a charge of 0, with one unpaired electron and 77% of the atoms' spin on one N, it has 1 B at 1.50 Å and 1 P at 1.60 Å, where O had 1 B at 1.46 Å and 1 P at 1.53 Å. At a charge of +1, with two unpaired electrons and 74% of the atoms' spin on one N, it has 1 B at 1.58 Å and 1 P at 1.69 Å, where O had 1 B at 1.46 Å and 1 P at 1.53 Å.", "At a charge of 0 the defect can capture an electron from the conduction-band bottom, which frees 5.59 eV. The energy that the atoms then give to phonons is too sensitive to the small forces that were left on the initial structure, so it isn't given, and nor is what follows from it. Any error in HSE06's gap passes into these energies. The electron is taken from its band's edge, though by this method it first traps itself in this crystal, by 1.91 eV, which would lower the zero-phonon line by as much.", "N₂ and O₂ are taken as no richer than at 1000 K and 1 bar, and all else is at 0 K. With the Fermi level less than 2.87 eV below the conduction-band bottom its energy is below zero, so it would form until it had pushed the Fermi level back.", "With two or more holes, this defect may have a lower structure than the search found, since the atoms around it can then bond or move in more ways than were tried. So the values that this is likeliest to change aren't given, and the others are for the structures that were found."]}, "run_times": {"this_property": ["Our DFT code, r²SCAN single point, 5 runs: from 3 s (6 atoms, 144 k-points) to 28 s (78 atoms, 1 k-point, spin-polarised, charged cell) on 4 vCPUs, summing to 1.7 min.", "Our DFT code, HSE06 single point with band energies (6 atoms, 75 k-points, bands at 4 k-points): 16 s on 16 vCPUs (AMD EPYC).", "Our DFT code, r²SCAN single point with band energies (6 atoms, 7×7×7 k-mesh, bands at 4 k-points): 8 s on 4 vCPUs (AMD EPYC).", "Our DFT code, r²SCAN DFPT Γ-point phonons, permittivity and Born charges with their ground state (6 atoms, 144 k-points, further k-points of its own for the field's response): 12 s on 4 vCPUs (AMD EPYC).", "pydefect, finite-size charge corrections, 12 runs: 2 to 3 s each on 4 vCPUs (AMD EPYC), summing to 25 s.", "Its runs, timed or not, include those on the perfect crystal, and any on an element, but not those behind its hull of competing phases."]}}